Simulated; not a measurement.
{"formula": "UNiB4", "space_group": "I4/mmm", "property": "Bader charges", "method": {"name": "r²SCAN, with Bader's analysis of the density", "program": "our DFT code", "known_error": "In our tests on over 100 crystals, our DFT code's and VASP's mean charges of an element differed by 0.01 e in the median, and by about 0.3 e at most, in perchlorates, where our DFT code's match a calculation with all the electrons."}, "notes": ["Sites are numbered by element in the order of the structure's list, and are given only where an element's atoms differ by 0.05 e or more.", "A Bader charge is not an oxidation state: in a salt it's usually smaller, and in an alloy it also counts how the atoms share the space.", "Our own script averages the atoms' charges, and gives any maximum of the density on a bond between two like atoms of a non-metal or metalloid to those atoms.", "Electrons between the atoms, as in an electride, count as an atom's unless the density has a maximum there.", "The values leave out spin–orbit coupling.", "The remaining notes are on the crystal's structure and ground state.", "A partly filled 5f shell has several states in r²SCAN, and a calculation can end in one that is up to 0.1 eV per atom above the lowest, with another gap and another ranking of the magnetic orders. In our tests, r²SCAN's volumes for metals with moments on uranium ran from 4% too small to 7% too large.", "DFT can miss strong correlation in the 5f bands of uranium, so the real states at the Fermi level may be quite different.", "r²SCAN can give a metal moments that are too large, or that the real one lacks, and can choose the wrong order."], "caution": "The crystal's structure or ground state is in some doubt; see the notes after the results.", "structure": {"cell": {"a": 7.499, "c": 8.511}, "sites": [["U", "4d", 0, 0.5, 0.25], ["U", "4e", 0, 0, 0.3021], ["Ni", "8i", 0.2254, 0, 0], ["B", "16l", 0.2244, 0.3887, 0], ["B", "16m", 0.2307, 0.2307, 0.1539]], "relaxed_in": "r²SCAN", "starting_structure": "a calculated one from the Materials Project"}, "values": {"mean_charges_e": {"U": 1.79, "Ni": -0.08, "B": -0.43}, "charges_of_unlike_sites_e": {"U1": 1.82, "U2": 1.76, "B1": -0.39, "B2": -0.46}, "mean_basin_volumes_Å3": {"U": 17.5, "Ni": 10.5, "B": 8.0}}, "ground_state": {"method": "r²SCAN", "program": "our DFT code", "energy_above_hull_meV_per_atom": 0, "magnetic_order": "antiferromagnetic"}, "notes_on_the_results": {"notes": ["The remaining notes are on the crystal's structure and ground state.", "Learned potentials relaxed some other structures of this formula and put them higher, and DFT didn't calculate them, so one may still be lower.", "The ground state's moments on uranium are the spins alone, without the orbital moments that spin–orbit coupling brings. The real moments on uranium, and their order, may be quite different, and in many such metals they vanish.", "In its magnetic order, a distortion shifts atoms by up to 0.01 Å, which is averaged out in the structure that is given."]}, "run_times": {"this_property": ["Our DFT code, r²SCAN single point with Bader charges (48 atoms, 192 k-points, spin-polarised): 4.4 min on 16 vCPUs (AMD EPYC)."]}}